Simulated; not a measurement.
{"title": "HF breaking the Si–Si dimer bond of (*Ge)₂(*SiF)SiF, on Si(100)-(2×1), with one F on each dimer atom", "sort": "cleavage of a dimer bond", "process": "chemical etching, by neutral molecules or atoms in a vacuum, with no ions, light or solvent", "equation": "(*Ge)₂(*SiF)SiF + HF(g) → (*Ge)₂SiF₂ + *SiHF", "notation": "A star marks an atom that is bound to the rest of the solid, a dot a dangling bond, and (g) one molecule or atom in the gas.", "surface": "Si(100)-(2×1), with one F on each dimer atom. Ge took the place of two of the Si atoms that bind the reacting atom to the solid.", "molecules": ["HF, hydrogen fluoride"], "series": [{"series": "A molecule breaks one of a surface atom's bonds (the proton's relay: none; the surface: Si(100)-(2×1), with one F on each dimer atom; the site: 1; the bond: to *SiF (a dimer bond); the atom's end groups: F; the atom's bonds to the solid: 3; the atom's replaced neighbours: 2 Ge)", "what_changes": "the etchant", "here": "HF"}, {"series": "A molecule breaks one of a surface atom's bonds (the etchant: HF; the proton's relay: none; the surface: Si(100)-(2×1), with one F on each dimer atom; the site: 1; the atom's end groups: F; the atom's bonds to the solid: 3; the atom's replaced neighbours: 2 Ge; the kind of bond: one to the solid)", "what_changes": "the bond", "here": "to *SiF (a dimer bond)"}, {"series": "A molecule breaks one of a surface atom's bonds (the etchant: HF; the proton's relay: none; the surface: Si(100)-(2×1), with one F on each dimer atom; the site: 1; the atom's end groups: F; the atom's bonds to the solid: 3; the kind of bond: one to the solid)", "what_changes": "the atom's replaced neighbours, and where an atom has unlike bonds the one that breaks", "here": "2 Ge, bond to *SiF (a dimer bond)"}, {"series": "A molecule breaks one of a surface atom's bonds (the etchant: HF; the proton's relay: none; the surface: Si(100)-(2×1), with one F on each dimer atom; the site: 1; the atom's end groups at first: F; the atom's replaced neighbours: 2 Ge; the kind of bond: one to the solid; the earlier steps' gas: F₂)", "what_changes": "the number of earlier steps on that atom, and where an atom has unlike bonds the one that breaks", "here": "0, (*Ge)₂(*SiF)SiF, bond to *SiF (a dimer bond)"}, {"series": "A molecule breaks one of a surface atom's bonds (the etchant: HX; the proton's relay: none; the surface: Si(100)-(2×1), with one X on each dimer atom; the site: 1; the bond: to *SiX (a dimer bond); the atom's end groups: X; the atom's bonds to the solid: 3; the atom's replaced neighbours: 2 Ge)", "what_changes": "the halogen X", "here": "F"}], "method": {"slab": "The slab was cut from the bulk crystal, with 7 atomic layers and an H-capped back. The lowest 2 layers and their H are held. For this record DFT relaxed all but the 32 held atoms of the slab's 80 (Ge₂Si₅₄H₁₆F₈), in a periodic cell of 10.87 by 10.87 Å at 90° (1.18 nm²) that is 25 Å high.", "dft": "Plane-wave PAW DFT, with a cutoff of 570 eV (around which the plane waves fade out), a 2×2 mesh of k-points shifted from Γ by 0.5 and 0.5 of a step, Gaussian smearing of 0.01 eV and a dipole correction. Each gas is one molecule in a box, at the same cutoff. Structures were converged on r²SCAN+rVV10's own forces, to 0.03 eV/Å unless a doubt says otherwise, by our optimiser, in which a learned potential only chooses the next point. Each energy is then a single point with a search for lower electronic states, magnetic ones included. The values in HSE06-D3(BJ), rev-vdW-DF2, RPBE and ωB97M-V are such single points on r²SCAN+rVV10's structures, and not those methods' own minima or saddles. RPBE has no dispersion term, so can put a state that dispersion binds, as it does a large adsorbed molecule, far too high.", "search": "Paths were searched with the potential PET-MAD (PET-MAD-S 1.6, learned from r²SCAN without spin), with D3(BJ) added. From 1 choice of reacting atoms it relaxed 112 poses with the bonds half made, tried to climb from 16 of them to saddles, and drove the bonds from 10 other starts, and found 16 paths, repeats included. 4 of the lowest paths were then tried in DFT. The record gives one that runs downhill from the gas if there is one, and otherwise the lowest, preferring those without side reactions. Each saddle has a negative curvature in DFT, and was followed down on both sides. A lower path, or another reaction altogether, may exist. Any barrier between the gas and the path's start wasn't searched for in DFT. Beside those counts, a second search from 38 new starts, with another learned potential, offered DFT two further paths. The path that is given came from it. The lowest product was also sought by a second search, from new starts. DFT also relaxed an adsorbed form that an earlier search had met on this surface, for this step or another. That gave the adsorbed complex.", "zero_point_terms": "They are harmonic, from the vibrations of 10 atoms at and around the reacting bonds, with all the others held.", "warnings": "The optimiser's points go through the program's interface for dynamics, which can warn of a trajectory's energy whenever the search jumps to an unrelated structure. A real change of electronic state at a given structure shows against its single point, and is then listed as a doubt."}, "known_errors": ["Where 17 saddles from the same search were set against experiments, mostly for small molecules on silicon and metals, r²SCAN+rVV10's energy from the gas was off by 0.38 eV on average (70% of their mean size), and too low in 16. Against seven measured activation energies of eliminations from silanes, halodisilanes and germanes in the gas, r²SCAN+rVV10 with zero-point terms was off by 0.18 eV on average (8%), and missed our mark on the changes between like reactions (0.28 eV off, or about 100% of their mean size). On those molecules ωB97M-V (7%) and CCSD(T) (5%) met our marks. The highest step of one atom's removal didn't predict the measured activation energies of eight whole etches of Si and SiO₂, and missed our mark. Three of those, all by halogens or their atoms, had a stage for which no path to a stable product was found, and the other five were off by 0.8 eV on average (about 80%).", "In a random 44 steps with a whole barrier, a harder search from another seed moved that by a mean 0.04 eV (3%), and lowered no highest saddle by over 0.05 eV, but in two it found only a barrier 0.3 or 0.5 eV (5 or 48%) higher. Of eight with a partial or stray path, it lowered one by 1.05 eV (75% of those barriers' mean). Of 11 with no barrier, it gave a saddle in one. ", "Energies are electronic ones, extrapolated to no smearing, with no zero-point, thermal or entropy terms and no spin–orbit coupling. They hold for this slab and coverage, and the slab's size wasn't varied for this case."], "reacting_bonds": {"mechanism_searched": "The reacting Si atom gains F, and the Si atom from which it parts gains H.", "site_and_mechanism": "directly", "bonds_to_form": ["Si49–F81", "Si52–H82"], "bonds_to_break": ["F81–H82", "Si49–Si52"]}, "outcome": "One saddle was found on the path.", "values": [{"quantity": "barrier", "definition": "The energy of the saddle less that of the adsorbed complex. The path itself starts 0.07 eV above the latter, and no barrier between those two was calculated.", "eV": {"r²SCAN+rVV10": 1.57, "HSE06-D3(BJ)": 1.62, "rev-vdW-DF2": 1.48, "RPBE": 1.52, "ωB97M-V": 1.7}, "agreement": "The slab's 4 methods with dispersion span 0.22 eV, or 14% of r²SCAN+rVV10's value.", "zero_point_term_to_add_eV": {"r²SCAN+rVV10": -0.08}}, {"quantity": "saddle's energy from the gas", "definition": "The energy of the saddle less that of the reactants apart. It's negative where the saddle lies below the gas's level.", "eV": {"r²SCAN+rVV10": 1.15, "HSE06-D3(BJ)": 1.3, "rev-vdW-DF2": 1.15, "RPBE": 1.52, "ωB97M-V": 1.3}, "agreement": "The slab's 4 methods with dispersion agree on the sign, and span 0.15 eV, or 13% of r²SCAN+rVV10's value. RPBE, without dispersion, has the same sign as r²SCAN+rVV10.", "zero_point_term_to_add_eV": {"r²SCAN+rVV10": -0.02}}, {"quantity": "reverse barrier", "definition": "The energy of the saddle less that of the path's end.", "eV": {"r²SCAN+rVV10": 2.85, "HSE06-D3(BJ)": 2.72, "rev-vdW-DF2": 2.61, "RPBE": 2.43, "ωB97M-V": 3.04}, "agreement": "The slab's 4 methods with dispersion span 0.43 eV, or 15% of r²SCAN+rVV10's value.", "zero_point_term_to_add_eV": {"r²SCAN+rVV10": -0.06}}, {"quantity": "adsorption energy", "definition": "The energy of the adsorbed complex less that of the reactants apart. It's negative where the gas binds, before it reacts. Only places near the reacting sites were searched.", "eV": {"r²SCAN+rVV10": -0.42, "HSE06-D3(BJ)": -0.32, "rev-vdW-DF2": -0.33, "RPBE": -0.01, "ωB97M-V": -0.4}, "agreement": "The slab's 4 methods with dispersion agree on the sign, and span 0.10 eV, or 24% of r²SCAN+rVV10's value.", "zero_point_term_to_add_eV": {"r²SCAN+rVV10": 0.06}}, {"quantity": "reaction energy", "definition": "The energy of the path's end less that of the reactants apart. It's negative where the step releases energy. The product is the minimum in which this path ends, and may not be the lowest.", "eV": {"r²SCAN+rVV10": -1.7, "HSE06-D3(BJ)": -1.42, "rev-vdW-DF2": -1.47, "RPBE": -0.91, "ωB97M-V": -1.74}, "agreement": "The slab's 4 methods with dispersion agree on the sign, and span 0.32 eV, or 19% of r²SCAN+rVV10's value. RPBE, without dispersion, has the same sign as r²SCAN+rVV10.", "zero_point_term_to_add_eV": {"r²SCAN+rVV10": 0.04}}], "rate_constants": {"about": "log₁₀ of rates in s⁻¹ over one saddle at one site, by harmonic transition-state theory. Each takes its method's energies, and r²SCAN+rVV10's quantum vibrations of the atoms that the zero-point terms cover, with those under 50 cm⁻¹ raised to that. The spread is that of the methods with dispersion. It isn't the whole error, since tunnelling, other paths, anharmonic motion and the other atoms' entropy are left out. None is given where a barrier is too low for the theory, or from a molecule that the method binds by under 3kT. They haven't been checked against measurements, and aren't rates of growth or etching.", "tables": [{"of": "From the gas over the saddle. It's for a free site and an ideal gas at 1 Torr, and holds while adsorbed molecules mostly desorb again. None is given where they would mostly fill the site.", "rates": [{"celsius": 25, "log10_per_second": {"r²SCAN+rVV10": -15.9, "HSE06-D3(BJ)": -18.3, "rev-vdW-DF2": -15.7, "RPBE": -22.0, "ωB97M-V": -18.3}, "spread_in_decades": 2.6}, {"celsius": 250, "log10_per_second": {"r²SCAN+rVV10": -7.7, "HSE06-D3(BJ)": -9.1, "rev-vdW-DF2": -7.6, "RPBE": -11.2, "ωB97M-V": -9.1}, "spread_in_decades": 1.5}, {"celsius": 600, "log10_per_second": {"r²SCAN+rVV10": -3.2, "HSE06-D3(BJ)": -4.1, "rev-vdW-DF2": -3.2, "RPBE": -5.3, "ωB97M-V": -4.1}, "spread_in_decades": 0.9}]}, {"of": "From the adsorbed complex over the saddle. The molecule can desorb instead, so this doesn't rank gases by how readily they react.", "rates": [{"celsius": 25, "log10_per_second": {"r²SCAN+rVV10": -12.8, "HSE06-D3(BJ)": -13.5, "rev-vdW-DF2": -11.2, "RPBE": null, "ωB97M-V": -14.9}, "spread_in_decades": 3.7}, {"celsius": 250, "log10_per_second": {"r²SCAN+rVV10": -1.9, "HSE06-D3(BJ)": -2.4, "rev-vdW-DF2": -1.0, "RPBE": null, "ωB97M-V": -3.2}, "spread_in_decades": 2.2}, {"celsius": 600, "log10_per_second": {"r²SCAN+rVV10": 3.8, "HSE06-D3(BJ)": 3.6, "rev-vdW-DF2": 4.4, "RPBE": null, "ωB97M-V": 3.1}, "spread_in_decades": 1.3}]}, {"of": "Backwards from the path's end over the saddle.", "rates": [{"celsius": 25, "log10_per_second": {"r²SCAN+rVV10": -34.5, "HSE06-D3(BJ)": -32.2, "rev-vdW-DF2": -30.4, "RPBE": -27.2, "ωB97M-V": -37.6}, "spread_in_decades": 7.2}, {"celsius": 250, "log10_per_second": {"r²SCAN+rVV10": -13.9, "HSE06-D3(BJ)": -12.6, "rev-vdW-DF2": -11.6, "RPBE": -9.8, "ωB97M-V": -15.7}, "spread_in_decades": 4.1}, {"celsius": 600, "log10_per_second": {"r²SCAN+rVV10": -2.9, "HSE06-D3(BJ)": -2.1, "rev-vdW-DF2": -1.5, "RPBE": -0.5, "ωB97M-V": -4.0}, "spread_in_decades": 2.5}]}]}, "notes": ["A separate search over sites and conformers found no product of this equation alone that lies more than 0.05 eV below this path's.", "HSE06-D3(BJ)'s values are less sure, since the program warned of the saddle (dispersion reference change)."], "states": {"about": "All of these are r²SCAN+rVV10's, unless a key names another method. An atom's number is its place in the cell, and a bonded neighbour is any atom within about 1.3 times the sum of the covalent radii, which at a saddle can be a mere contact. Energies count from the surface before the step, with any arriving gas far away. An imaginary wavenumber is from DFT's curvature along a direction that the optimiser's model gave, so its size is a lower limit. Stiff vibrations are the harmonic ones above 1300 cm⁻¹, of the atoms around the reacting bonds alone. Bader's charges are left out where their basins were doubtful, and on a slab with covalent bonds between like atoms, where their signs can mislead. Löwdin's are on another scale, and are too positive by the electrons that their orbitals miss, as their mean shows. A slab's gap and edges are those of the whole thin slab at its k-points, surface states and underside included, so they aren't the material's own. Those points omit Γ, so they can overstate even the slab's gap, and serve only to compare states. Where a molecule has no bound empty level, its LUMO is a state of its box. The dipole is the whole cell's, and is positive where its positive end is on top.", "in_order": [{"state": "the surface before the step", "is": "a minimum", "lengths_Å": {"Si49–Si52": 2.42}, "bonded_neighbours_Å": {"Si49": "F73 1.60, Ge48 2.38, Ge41 2.38, Si52 2.42", "Si52": "F76 1.60, Si44 2.35, Si43 2.35, Si49 2.42"}, "loewdin_charges_e": {"Si49": 0.74, "Si52": 0.69, "mean of all atoms": 0.04}, "gap_eV": {"r²SCAN+rVV10": 1.43, "HSE06-D3(BJ)": 1.87}, "band_edges_from_the_vacuum_eV": {"r²SCAN+rVV10": {"highest_filled": -6.69, "lowest_empty": -5.26}, "HSE06-D3(BJ)": {"highest_filled": -7.06, "lowest_empty": -5.18}}, "dipole_e_Å": -1.0}, {"state": "the arriving gas", "is": "a molecule of HF", "lengths_Å": {"F81–H82": 0.92}, "stiff_vibrations_per_cm": [4095], "bonded_neighbours_Å": {"F81": "H82 0.92", "H82": "F81 0.92"}, "loewdin_charges_e": {"F81": -0.46, "H82": 0.53, "mean of all atoms": 0.04}, "homo_lumo_gap_eV": {"r²SCAN+rVV10": 9.73, "HSE06-D3(BJ)": 10.74}}, {"state": "the adsorbed complex", "is": "a minimum off the path, the lowest that was found with the gas whole, which may lie at another site", "energy_eV": -0.42, "lengths_Å": {"F81–H82": 0.93, "H82–F77": 1.88, "F81–Ge48": 3.06}, "stiff_vibrations_per_cm": [3872], "bonded_neighbours_Å": {"Ge48": "Si49 2.38, Si56 2.38, Si33 2.40, Si36 2.41", "F77": "Si53 1.63", "F81": "H82 0.93", "H82": "F81 0.93"}, "loewdin_charges_e": {"Ge48": -0.13, "F77": -0.46, "F81": -0.45, "H82": 0.51, "mean of all atoms": 0.04}, "gap_eV": {"r²SCAN+rVV10": 1.42, "HSE06-D3(BJ)": 1.87}, "dipole_e_Å": -0.86}, {"state": "the path's start", "is": "a minimum", "energy_eV": -0.35, "lengths_Å": {"Si49–F81": 3.12, "Si52–H82": 2.85, "F81–H82": 0.93, "Si49–Si52": 2.42}}, {"state": "the saddle", "is": "a saddle", "energy_eV": 1.15, "lengths_Å": {"Si49–F81": 1.96, "Si52–H82": 2.1, "F81–H82": 1.01, "Si49–Si52": 2.96}, "angles_deg": {"H82–F81–Si49": 84, "Si52–Si49–F81": 74, "F81–H82–Si52": 157, "Si49–Si52–H82": 45}, "imaginary_wavenumber_per_cm": 386, "stiff_vibrations_per_cm": [2526], "bonded_neighbours_Å": {"Si49": "F73 1.62, F81 1.96, Ge48 2.37, Ge41 2.37", "Si52": "F76 1.63, Si44 2.36, Si43 2.36", "F81": "H82 1.01, Si49 1.96", "H82": "F81 1.01"}, "loewdin_charges_e": {"Si49": 0.94, "Si52": 0.51, "F81": -0.34, "H82": 0.41, "mean of all atoms": 0.04}, "gap_eV": {"r²SCAN+rVV10": 1.46, "HSE06-D3(BJ)": 1.91}, "dipole_e_Å": -0.83}, {"state": "the path's end", "is": "a minimum", "energy_eV": -1.7, "lengths_Å": {"Si49–F81": 1.59, "Si52–H82": 1.48, "F81–H82": 2.36, "Si49–Si52": 4.14}, "stiff_vibrations_per_cm": [2265], "bonded_neighbours_Å": {"Si49": "F81 1.59, F73 1.60, Ge48 2.37, Ge41 2.37", "Si52": "H82 1.48, F76 1.62, Si43 2.35, Si44 2.36", "F81": "Si49 1.59", "H82": "Si52 1.48"}, "loewdin_charges_e": {"Si49": 1.29, "Si52": 0.82, "F81": -0.46, "H82": -0.04, "mean of all atoms": 0.04}, "gap_eV": {"r²SCAN+rVV10": 1.47, "HSE06-D3(BJ)": 1.92}, "dipole_e_Å": -0.89}]}, "structures": {"about": "Positions in Å of the reacting groups and the atoms that hold them, with the vacuum along +z. The minima and saddles are r²SCAN+rVV10's. The slab is periodic in its plane, so two bonded atoms may be printed a cell apart.", "the path's start": "Ge41 4.13 6.76 13.75; Si43 4.01 1.41 13.74; Si44 6.75 4.14 13.73; Ge48 1.40 4.02 13.80; Si49 3.25 4.94 14.99; Si52 4.95 3.22 14.92; F73 2.92 5.41 16.48; F76 5.36 2.80 16.44; F81 2.77 2.65 17.05; H82 3.64 2.51 17.36", "the saddle": "Ge41 4.18 6.78 13.73; Si43 4.03 1.42 13.74; Si44 6.73 4.12 13.74; Ge48 1.38 3.98 13.73; Si49 2.87 5.28 15.03; Si52 4.96 3.19 14.99; F73 1.82 6.34 15.68; F76 5.57 2.59 16.38; F81 3.27 4.87 16.90; H82 3.93 4.22 16.50", "the path's end": "Ge41 4.14 6.80 13.75; Si43 4.03 1.39 13.73; Si44 6.76 4.13 13.73; Ge48 1.36 4.01 13.75; Si49 2.63 5.53 15.04; Si52 5.55 2.60 15.05; F73 1.59 6.56 15.68; F76 6.65 1.50 15.48; F81 3.33 4.82 16.28; H82 5.01 3.15 16.31"}, "run_times": ["r²SCAN+rVV10 relaxation, with the learned potential PET-MAD choosing the steps, 7 runs (80 to 82 atoms): 40 to 101 s each on 16 vCPUs (AMD EPYC, Intel Xeon, Intel Xeon 6975P-C).", "r²SCAN+rVV10 single point, with a search for lower electronic states, 10 runs (80 to 82 atoms): 59 to 249 s each on 16 vCPUs (AMD EPYC, AMD EPYC 9755, Intel Xeon).", "search for the step's paths with the learned potential PET-MAD and D3(BJ) (82 atoms): 2,001 s on 16 vCPUs (AMD EPYC).", "starts for a second search with the learned potential PET-MAD and D3(BJ) (82 atoms): 296 s on 8 vCPUs (AMD EPYC).", "searches for saddles and their ends with a learned potential, and not DFT (82 atoms): 56 s on one shared H100.", "single points on a second search's paths with the learned potential PET-MAD and D3(BJ) (82 atoms): 39 s on 4 vCPUs (AMD EPYC).", "r²SCAN+rVV10 relaxation of a molecule in the DFT code, with the learned potential PET-MAD choosing the steps (2 atoms): 11 s on 8 vCPUs (AMD EPYC).", "r²SCAN+rVV10 single point of a molecule in the DFT code, with a search for lower electronic states (2 atoms): 17 s on 8 vCPUs (AMD EPYC).", "r²SCAN+rVV10 search for saddles and their ends in the DFT code, with the learned potential PET-MAD choosing the steps (82 atoms): 1,138 s on 16 vCPUs (Intel Xeon).", "search for the lowest product with the learned potential PET-MAD and D3(BJ) (82 atoms): 270 s on 16 vCPUs (AMD EPYC).", "first guesses at the step's saddles with the learned potential PET-MAD and D3(BJ) (82 atoms): 248 s on 16 vCPUs (Intel Xeon).", "relaxations with a learned potential, and not DFT (82 atoms): 50 s on one shared H100.", "checks of the proposed structures with the learned potential PET-MAD and D3(BJ) (82 atoms): 24 s on 8 vCPUs (AMD EPYC).", "rev-vdW-DF2 single point of a molecule in the DFT code, with a search for lower electronic states (2 atoms): 9 s on 8 vCPUs (AMD EPYC).", "RPBE single point of a molecule in the DFT code, with a search for lower electronic states (2 atoms): 6 s on 8 vCPUs (AMD EPYC).", "HSE06-D3(BJ) single point of a molecule in the DFT code, with a search for lower electronic states (2 atoms): 12 s on 8 vCPUs (AMD EPYC).", "ωB97M-V single point of a molecule in the DFT code, with a search for lower electronic states (2 atoms): 30 s on 8 vCPUs (AMD EPYC).", "rev-vdW-DF2 single point, with a search for lower electronic states (80 atoms): 44 s on 16 vCPUs (AMD EPYC).", "RPBE single point, with a search for lower electronic states (80 atoms): 40 s on 16 vCPUs (AMD EPYC).", "HSE06-D3(BJ) single point, with a search for lower electronic states (80 atoms): 14 s on one H200.", "ωB97M-V single point, with a search for lower electronic states (80 atoms): 42 s on one H200.", "rev-vdW-DF2 single points on 3 structures in the DFT code, with a search for lower electronic states (82 atoms): 296 s on 16 vCPUs (AMD EPYC 9755).", "RPBE single points on 3 structures in the DFT code, with a search for lower electronic states (82 atoms): 224 s on 16 vCPUs (AMD EPYC 9755).", "HSE06-D3(BJ) single points on 3 structures in the DFT code, with a search for lower electronic states (82 atoms): 44 s on one H100.", "ωB97M-V single points on 3 structures in the DFT code, with a search for lower electronic states (82 atoms): 119 s on one H100.", "r²SCAN+rVV10 force constants by finite differences in the DFT code, 4 runs (80 to 82 atoms): 504 to 1,097 s each on 16 vCPUs (AMD EPYC, AMD EPYC 9755, Intel Xeon).", "r²SCAN+rVV10 force constants by finite differences in the DFT code (2 atoms): 25 s on 8 vCPUs (AMD EPYC)."]}